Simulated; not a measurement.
{"formula": "TlSbO2", "space_group": "C2/c", "property": "relaxed structure and formation energy", "method": {"name": "r²SCAN+rVV10", "program": "our DFT code", "known_error": "On layered crystals in our tests, it missed measured formation enthalpies by 0.08 eV per atom and volumes by 1.9% on average. Its competing phases and elements may have used any of our builds. Put on one zero, their energies agreed within 0.13 meV per atom in nine of ten, but about one magnetic run in fifty ended in another state."}, "notes": ["The values with spin–orbit coupling rest on a further run, with no atom moved. All the others leave it out. In our tests on six compounds, our DFT code and VASP differed by 0.01 eV per atom on average in the coupling's effect on the formation energy.", "The hull is built from a list of measured and predicted phases of these elements, in the same method. Most of those were relaxed by a learned potential and then loosely by DFT, which in a few left the potential's cell as it was.", "Without spin–orbit coupling, which lowers free atoms of Tl, Pb, Bi and Po, the cohesive energy is too high.", "The formation energy is relative to hcp Tl, rhombohedral Sb and O₂ molecules.", "The gap in r²SCAN+rVV10 is typically 20 to 30% too narrow, by our tests."], "structure": {"cell": {"a": 7.326, "b": 10.269, "c": 5.414, "beta": 128.6}, "sites": [["Tl", "4e", 0, 0.1462, 0.25], ["Sb", "4e", 0, 0.5888, 0.25], ["O", "8f", 0.2154, 0.4796, 0.2247]], "relaxed_in": "r²SCAN+rVV10", "before_relaxation": {"source": "a calculated one from the Open Quantum Materials Database", "space_group": "C2/c", "cell": {"a": 7.705, "b": 8.985, "c": 5.549, "beta": 124.78}, "sites": [["Tl", "4e", 0, 0.1437, 0.25], ["Sb", "4e", 0, 0.5977, 0.25], ["O", "8f", 0.1941, 0.4664, 0.2088]]}}, "values": {"formation_energy_eV_per_atom": -1.214, "energy_above_hull_meV_per_atom": 10, "cohesive_energy_eV_per_atom": 3.93, "band_gap_eV": 1.34, "gap_is_direct": false, "least_direct_gap_eV": 2.36, "density_g_per_cm3": 7.47, "volume_Å3_per_atom": 19.89, "magnetic_order": "none", "formation_energy_with_spin_orbit_eV_per_atom": -1.169, "band_gap_with_spin_orbit_eV": 1.29, "least_direct_gap_with_spin_orbit_eV": 2.31, "dimensions_of_bonding": 2, "is_polar": false, "nearest_neighbours_Å": {"Sb–O": 2.01, "Tl–O": 2.59}, "neighbours": {"Tl": "4 O (2 at 2.59 and 2 at 2.63 Å) [TlO₄, all to one side, with angles of 63, 79, 99 and 120°]", "Sb": "4 O (2 at 2.01 and 2 at 2.13 Å) [SbO₄, all to one side, with angles of 76, 83, 112 and 141°]", "O": "2 Sb at 2.01 and 2.13 Å (104° apart) and 2 Tl at 2.59 and 2.63 Å"}, "shortest_distances_of_other_pairs_Å": {"Sb–Sb": 3.26, "Tl–Tl": 3.59, "Tl–Sb": 3.71}, "lowest_mixture_of_other_formulas": [{"formula": "TlSbO3", "space_group": "R-3", "share_of_atoms": 0.625, "formation_energy_eV_per_atom": -1.429, "structure_is_from": "the Materials Project"}, {"formula": "Sb2O3", "space_group": "Pccn", "share_of_atoms": 0.208, "formation_energy_eV_per_atom": -1.449, "structure_is_from": "the Materials Project"}, {"formula": "Tl3Sb", "space_group": "P6_3/m", "share_of_atoms": 0.167, "formation_energy_eV_per_atom": -0.035, "structure_is_from": "our own calculations"}], "energy_above_that_mixture_meV_per_atom": -14}, "notes_on_the_results": {"notes": ["DFT reaches this structure both by itself and after a learned potential has taken the relaxation's first steps. No distortion of lower symmetry was looked for, except any that an order of spins or orbitals brings, so the crystal may be unstable against one.", "Through its 4 O, Tl shares edges with 2 Tl and 2 Sb, and corners with 4 Sb. Through its 4 O, Sb shares edges with 2 Tl and 2 Sb, and corners with 4 Tl.", "The strongest bonds, judged by their lengths, form layers, and the shortest contact between those is Tl–Tl at 3.59 Å.", "The crystal lies 10 meV per atom above another structure of this formula, one from our own calculations in space group Pbcm. That structure has a formation energy of −1.224 eV per atom and 19.7 Å³ per atom, and is listed with 16 atoms in its primitive cell. On its own mesh of k-points, that structure's gap is 1.4 eV in r²SCAN+rVV10.", "The Sb₂O₃ in the mixture lies 4 meV per atom below its usual form, which is in space group Fd-3m (COD 9007609).", "The relaxed crystal is itself among the listed phases, one from OQMD.", "No moments survive from a start with parallel spins.", "The band gap is indirect, from Γ to the zone-boundary point k = (0, 1, 0). The least direct gap lies at a point near k = (0, 0.68, 0). Here k is in the reciprocal axes of the conventional cell."]}, "run_times": {"relaxation_and_ground_state": ["The learned potential PET-MAD, first guess at the structure, which DFT may not use (8 atoms): 13 s on 4 vCPUs (Intel Xeon).", "Our DFT code, r²SCAN+rVV10 single point, 3 runs (8 atoms): from 8 s (36 k-points) to 17 s (60 k-points, spin-polarised) on 4 vCPUs (Intel Xeon), summing to 41 s.", "Our DFT code, r²SCAN+rVV10 relaxation, 3 runs (8 atoms): from 14 s (36 k-points, 4 steps) to 24 s (60 k-points, 8 steps) on 4 vCPUs (Intel Xeon), summing to 56 s.", "Our DFT code, r²SCAN+rVV10 relaxation (8 atoms, 245 k-points, 3 steps): 11 s on 16 vCPUs (Intel Xeon).", "Our DFT code, r²SCAN+rVV10 single point with band energies (8 atoms, 60 k-points, bands at 120 k-points): 9 s on 16 vCPUs (Intel Xeon).", "Our DFT code, r²SCAN+rVV10 single point with band energies, 2 runs (8 atoms, 60 k-points): 11 s (bands at 27 k-points) and 12 s (bands at 30 k-points) on 4 vCPUs (Intel Xeon).", "Our DFT code, r²SCAN+rVV10+SOC single point with band energies (8 atoms, 36 k-points, bands at 13 k-points): 8 s on 16 vCPUs (Intel Xeon).", "Together these used 16 vCPU-minutes."]}}